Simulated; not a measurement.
{"formula": "La4S7", "space_group": "I-42m", "property": "Bader charges", "method": {"name": "r²SCAN, with Bader's analysis of the density", "program": "our DFT code", "known_error": "In our tests on over 100 crystals, our DFT code's and VASP's mean charges of an element differed by 0.01 e in the median, and by about 0.3 e at most, in perchlorates, where our DFT code's match a calculation with all the electrons."}, "notes": ["Sites are numbered by element in the order of the structure's list, and are given only where an element's atoms differ by 0.05 e or more.", "A Bader charge is not an oxidation state: in a salt it's usually smaller, and in an alloy it also counts how the atoms share the space.", "Our own script averages the atoms' charges, and gives any maximum of the density on a bond between two like atoms of a non-metal or metalloid to those atoms.", "Electrons between the atoms, as in an electride, count as an atom's unless the density has a maximum there."], "values": {"mean_charges_e": {"La": 1.92, "S": -1.1}, "charges_of_unlike_sites_e": {"S1": -0.68, "S2": -0.94, "S3": -1.28}, "mean_basin_volumes_Å3": {"La": 20.6, "S": 26.8}}, "structure": {"cell": {"a": 5.756, "c": 16.276}, "sites": [["La", "8i", 0.2451, 0.2451, 0.1362], ["S", "2a", 0, 0, 0], ["S", "4c", 0, 0.5, 0], ["S", "8i", 0.2419, 0.2419, 0.319]], "relaxed_in": "r²SCAN", "starting_structure": "a calculated one from the Alexandria database"}, "ground_state": {"method": "r²SCAN", "program": "our DFT code", "energy_above_hull_meV_per_atom": 75, "magnetic_order": "none"}, "run_times": {"this_property": ["Our DFT code, r²SCAN single point with Bader charges (11 atoms, 392 k-points): 35 s on 4 vCPUs (AMD EPYC)."]}}